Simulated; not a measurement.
{"material": "amorphous Si₉₅Ba₅ oxynitride with 19% N", "nominal_atomic_percent": {"Ba": 1.8, "N": 12.17, "O": 51.87, "Si": 34.16}, "how_its_cells_were_made": "The learned potential PET-MAD-S 1.6 cooled 6 melts of about 99 atoms (starting temperature 4000 to 4500 K) at 89 to 99 K/ps, with its pressure corrected to DFT's, to 45% of their starting temperature, and then to 300 K in a few ps. VASP, in r²SCAN+rVV10 without spin, then relaxed each glass's atoms and volume at 0 K. Springs kept the hot anions from pairing. So fast a quench leaves more disorder than a real glass has, and the composition may really crystallise or unmix.", "cell": "Number 1 of 6. One cell's values scatter about the glass's.", "atoms_in_the_cell": {"Ba": 2, "N": 12, "O": 52, "Si": 34}, "structure": {"method": "A learned potential's quench, last relaxed in r²SCAN+rVV10 by our DFT code.", "cubic_cell_side_angstrom": 11.312, "positions_angstrom": {"Ba": [[7.85, 5.57, 8.92], [1.34, 6.48, 10.09]], "N": [[4.21, 10.58, 5.45], [5.93, 9.81, 9.75], [4.65, 7.73, 6.23], [2.08, 8.73, 5.79], [8.75, 9.63, 8.38], [2.14, 10.91, 2.25], [8.08, 9.25, 10.92], [11.0, 9.25, 7.58], [4.61, 1.39, 10.25], [5.16, 6.46, 1.97], [7.32, 0.54, 9.54], [9.49, 7.42, 4.33]], "O": [[0.36, 6.56, 1.47], [2.51, 6.05, 6.36], [4.43, 1.29, 2.9], [2.02, 10.7, 7.29], [6.68, 2.62, 3.55], [10.18, 7.23, 9.51], [2.24, 8.01, 8.11], [1.74, 0.46, 10.18], [3.53, 6.68, 11.02], [3.53, 10.48, 0.09], [5.14, 0.36, 7.84], [6.4, 1.24, 5.71], [10.99, 2.82, 4.32], [6.65, 3.09, 9.84], [8.74, 2.56, 8.37], [10.78, 2.87, 6.89], [6.2, 5.61, 7.24], [9.53, 2.13, 2.12], [8.84, 10.98, 1.49], [8.56, 2.76, 5.41], [9.98, 4.96, 5.62], [10.0, 5.17, 3.03], [8.34, 0.63, 3.91], [8.99, 9.58, 5.71], [1.41, 11.03, 4.79], [7.07, 7.58, 5.58], [3.52, 8.61, 2.07], [2.9, 1.74, 0.86], [0.64, 6.2, 4.44], [9.69, 0.5, 6.88], [10.82, 0.02, 3.11], [5.45, 8.66, 3.79], [5.58, 5.64, 4.62], [4.99, 4.5, 11.09], [5.92, 2.47, 1.07], [8.86, 2.44, 10.94], [1.95, 3.98, 4.93], [10.14, 8.64, 1.2], [0.63, 8.92, 3.1], [1.4, 8.79, 0.63], [6.41, 9.96, 6.13], [5.91, 9.02, 1.24], [11.31, 1.77, 0.25], [10.54, 10.65, 10.82], [10.47, 4.25, 0.64], [4.55, 3.94, 2.82], [10.91, 1.25, 9.04], [1.03, 4.15, 2.42], [9.08, 7.32, 7.14], [6.16, 7.07, 10.82], [3.16, 6.01, 3.76], [1.94, 1.92, 3.35]], "Si": [[9.38, 0.6, 2.69], [1.34, 9.2, 7.33], [0.87, 10.53, 3.35], [5.05, 8.17, 2.31], [7.67, 10.16, 9.52], [10.04, 2.67, 0.69], [10.3, 6.05, 4.42], [5.9, 6.5, 5.98], [5.53, 0.01, 6.31], [5.25, 9.09, 5.35], [0.28, 8.19, 1.7], [10.06, 1.77, 7.8], [9.81, 8.21, 8.33], [6.42, 8.73, 11.05], [2.68, 9.66, 1.21], [4.9, 6.13, 0.23], [2.05, 5.6, 4.86], [0.15, 0.63, 10.42], [5.39, 2.58, 2.6], [2.56, 10.38, 5.73], [11.11, 5.07, 1.92], [3.17, 0.71, 10.94], [5.6, 0.19, 9.39], [1.14, 3.22, 3.76], [10.06, 3.37, 5.51], [9.62, 10.22, 7.03], [8.67, 7.95, 5.61], [7.5, 1.79, 4.66], [9.41, 9.86, 0.46], [4.65, 5.5, 3.3], [5.41, 2.91, 10.91], [2.89, 1.12, 2.37], [7.92, 2.08, 9.69], [3.01, 7.58, 6.61]]}}, "density": {"method": "The volume that VASP's r²SCAN+rVV10 gave after the learned potential's quench.", "known_error": "It was 4% from the measured density (root mean square) in 45 oxide glasses and dense films.", "g_per_cm3": 2.56}, "thermal_conductivity": {"method": "Calculated by the harmonic theory of Allen and Feldman, in r²SCAN+rVV10 without spin, by our plane-wave PAW DFT code. That relaxed the cell's atoms again at its volume, to 0.003 eV/Å, and found its force constants by perturbation theory, at 500 eV and Γ. They were interpolated to 4×4×4 wavevectors, with the long-ranged forces of the Born charges. A mode's diffusivity sums its couplings to the others by the heat flux, and we gave that sum's delta function a Gaussian's standard deviation of 1.5 meV, which is four spacings of the lower half of the modes. The modes have Bose–Einstein statistics, and the structure is frozen at every temperature. Anharmonicity, the long free paths of sound waves, any electrons' heat and a film's interfaces are left out.", "known_error": "It usually reads low, and it failed its check on films. For about 55 bulk oxide glasses at room temperature, it gave a median 0.8 of the measured value, and 0.65 to 1.1 for eight in ten. About a quarter of those were measured as diffusivities, which we multiplied by our own heat capacities. For 19 oxide and nitride films the median was 0.8 too, but that range was 0.5 to 1.6, and it predicted the changes between one laboratory's films no better than assuming none. In–Zn and In–Ga–Zn oxides read 0.45 to 0.75, and no oxide of Hf or Zr could be checked. Other temperatures are nearly unchecked, and the cold values can be much lower still, as Si₃N₄'s was at 100 K.", "at_300_k_w_per_m_k": 0.827, "along_x_y_and_z_at_300_k_w_per_m_k": [0.924, 0.853, 0.704], "by_temperature_w_per_m_k": {"100 K": 0.379, "150 K": 0.549, "200 K": 0.671, "250 K": 0.76, "300 K": 0.827, "400 K": 0.92, "500 K": 0.978, "600 K": 1.02}}, "dielectric_response": {"method": "Perturbation theory in r²SCAN+rVV10 by our DFT code, on a shifted 2×2×2 mesh, with the ions' part from the harmonic modes at Γ. One soft mode can dominate that part in a cell.", "known_error": "These weren't themselves checked against measurements. In 356 oxide cells both constants were a median 2% above those of a method in VASP, whose static constant erred by about 25% against measured oxides. That one was 1.6 to 1.8 times too high for five of nine films with much La or Zr, and only 0.4 to 0.6 of the four highest measured constants, those of Nb₂O₅, SrTa₂O₆, LaLuO₃ and a bismuth borate.", "electronic_dielectric_constant": 2.46, "static_dielectric_constant": 5.11, "mean_born_charges_e": {"Ba": 2.64, "N": -1.97, "O": -1.7, "Si": 3.14}}, "run_times": ["r²SCAN+rVV10 relaxation, perturbation theory with a field and Allen–Feldman sums in our DFT code (100 atoms): 416 s on 16 vCPUs (AMD EPYC)."]}